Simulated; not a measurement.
{"material": "amorphous Dy₀.₇Ta₀.₃O₁.₅₄N₀.₁₇ on GaAs", "family": "amorphous insulators on silicon, germanium and other cubic channels", "design": {"channel": "GaAs", "host": "Dy", "guest": "Ta", "share": 0.3, "nitrogen": 0.1}, "what": "one cell of amorphous Dy₀.₇Ta₀.₃O₁.₅₄N₀.₁₇", "formula": "Dy25Ta11N6O56", "method": "Quenched from the melt with the learned potential PET-MAD, which also gave the vibrations, and relaxed with its cell in r²SCAN (our DFT code). The gap with vibrations is from one snapshot, so its difference from the gap at rest is noisy. A gap is at Γ. It passes over one filled level for every 20 anions, and up to as many empty ones that are spread over fewer than ten atoms. The optical permittivity is from r²SCAN in VASP.", "check_against_measurements": {"summary": "This method failed its check, against internal photoemission from one group on 12 channels and photoemission from seven groups on silicon. Between channels, a change in the insulator's conduction edge over the channel's valence edge was 0.68 eV off (root mean square), where 0.5 was allowed and predicting no change gives 0.70. A change of insulator was 0.69 eV off for electrons, against 0.64, and 0.87 for holes, against 0.92. Without silica, both were about twice as far off as predicting no change. Against internal photoemission, the conduction edges of insulators other than silica lay 0.5 eV too low on silicon, on average, and 0.5 eV too high on germanium. Barriers for holes were 0.7 eV too high on average, and Al₂O₃'s and HfO₂'s on silicon 0.9 to 2.3 eV too high. Nine of the alloy channels weren't compared, SiGe among them. The channel's gap, which the barrier for electrons subtracts, is unchecked, as are the density, the permittivity and the bonds.", "properties": {}}, "known_limit": "Where our DFT code holds a lanthanide's 4f shell in the core, it uses pslibrary's PAW files with an added f projector. That projector was set by agreement with VASP, so a repeat in VASP isn't wholly independent.", "caveats": ["The learned potential treated Dy as Y. DFT has Dy with its 4f shell in the core, so the edges leave out any 4f levels.", "By our own rule, a cell is partly crystallised if its cations' strongest Bragg peak is over half a perfect crystal's. Glassy ones have 0.15 to 0.4 of it, and some lie between.", "The hybrid's gaps of these glasses can miss those of real films by about 2 eV either way. Silica's is 9.9 eV against a measured 8.9 (Afanas'ev and Stesmans, 2000)."], "quench_ps": 14.4, "partly_crystallised": false, "density_g_cm3": 8.181, "optical_permittivity_zz": 4.167, "gap_ev": {"r2scan": 3.781, "hse06": 4.649, "dielectric_dependent_pbe0": 5.322, "dielectric_dependent_pbe0_with_vibrations": 5.027}, "cations": {"Dy": {"anions_around": 6.6, "median_bond_angstrom": 2.316}, "Ta": {"anions_around": 5.455, "median_bond_angstrom": 1.979}}, "largest_force_left_ev_angstrom": 0.024, "structure_from_learned_potential": {"lattice_angstrom": [[11.306, 0.0, 0.0], [0.0, 11.306, 0.0], [0.0, 0.0, 11.306]], "sites_fractional": [["Dy", 0.932, 0.4627, 0.5377], ["O", 0.8383, 0.8824, 0.9212], ["N", 0.3735, 0.5066, 0.9537], ["Ta", 0.0004, 0.6564, 0.7316], ["Dy", 0.7418, 0.2391, 0.569], ["Dy", 0.6608, 0.6128, 0.626], ["Ta", 0.2395, 0.9545, 0.5995], ["Dy", 0.3065, 0.6239, 0.547], ["O", 0.8916, 0.9776, 0.6987], ["O", 0.1023, 0.0103, 0.0456], ["O", 0.6333, 0.8713, 0.357], ["Dy", 0.5459, 0.0571, 0.0843], ["O", 0.804, 0.3299, 0.8957], ["O", 0.913, 0.3017, 0.6373], ["O", 0.8896, 0.1039, 0.8894], ["Ta", 0.5824, 0.4441, 0.4081], ["Dy", 0.2963, 0.1268, 0.869], ["O", 0.3834, 0.9949, 0.9886], ["Dy", 0.1406, 0.1983, 0.4082], ["Ta", 0.8581, 0.9024, 0.5566], ["O", 0.6937, 0.4433, 0.2747], ["O", 0.3126, 0.6864, 0.7841], ["O", 0.6662, 0.1833, 0.7203], ["O", 0.4041, 0.1033, 0.2292], ["Ta", 0.2755, 0.6908, 0.2184], ["Dy", 0.7189, 0.0164, 0.8063], ["O", 0.7323, 0.9719, 0.1333], ["O", 0.9156, 0.5061, 0.1513], ["Dy", 0.8165, 0.1816, 0.0469], ["Dy", 0.5973, 0.3003, 0.8692], ["Dy", 0.9949, 0.9255, 0.2047], ["O", 0.9249, 0.8932, 0.3931], ["O", 0.0224, 0.5431, 0.8615], ["O", 0.1602, 0.3045, 0.2232], ["Dy", 0.4214, 0.3289, 0.6181], ["Dy", 0.5532, 0.9299, 0.5381], ["O", 0.5665, 0.078, 0.4046], ["Dy", 0.0659, 0.4768, 0.2653], ["O", 0.4182, 0.2402, 0.7836], ["N", 0.1516, 0.807, 0.2473], ["Dy", 0.022, 0.9694, 0.8561], ["O", 0.9752, 0.7835, 0.6017], ["O", 0.0719, 0.7702, 0.8346], ["O", 0.116, 0.1352, 0.8062], ["O", 0.2145, 0.6076, 0.3703], ["Ta", 0.4173, 0.5467, 0.7994], ["Dy", 0.5551, 0.6195, 0.0347], ["O", 0.4634, 0.5116, 0.5079], ["O", 0.2988, 0.7568, 0.0543], ["N", 0.5653, 0.292, 0.4813], ["O", 0.1222, 0.0524, 0.5412], ["O", 0.997, 0.2778, 0.0286], ["Ta", 0.6016, 0.3415, 0.1593], ["O", 0.3121, 0.4763, 0.6811], ["Dy", 0.8445, 0.4978, 0.9747], ["Dy", 0.7983, 0.6172, 0.2597], ["O", 0.7294, 0.4509, 0.5255], ["N", 0.6716, 0.1944, 0.1987], ["O", 0.2036, 0.5512, 0.1337], ["O", 0.9481, 0.5963, 0.3841], ["N", 0.647, 0.4441, 0.0302], ["O", 0.9346, 0.117, 0.1942], ["O", 0.5503, 0.4505, 0.7319], ["O", 0.3947, 0.829, 0.2632], ["O", 0.6439, 0.6244, 0.4089], ["Dy", 0.2819, 0.958, 0.1584], ["O", 0.3257, 0.2356, 0.4567], ["Dy", 0.4365, 0.8461, 0.8548], ["Dy", 0.7363, 0.0399, 0.3125], ["O", 0.2166, 0.8006, 0.5432], ["Dy", 0.0672, 0.7434, 0.4259], ["N", 0.468, 0.361, 0.2761], ["Dy", 0.325, 0.3703, 0.1084], ["O", 0.6516, 0.1253, 0.948], ["O", 0.8457, 0.5988, 0.6977], ["O", 0.4678, 0.7529, 0.4922], ["Ta", 0.0948, 0.1787, 0.1199], ["O", 0.5403, 0.6658, 0.8207], ["O", 0.7441, 0.6616, 0.9824], ["Ta", 0.7503, 0.821, 0.0444], ["O", 0.7774, 0.0487, 0.5064], ["O", 0.2714, 0.951, 0.7634], ["O", 0.1498, 0.0731, 0.2602], ["O", 0.0341, 0.3571, 0.4171], ["O", 0.4403, 0.614, 0.234], ["O", 0.6413, 0.717, 0.1851], ["O", 0.7252, 0.8097, 0.5865], ["Dy", 0.1961, 0.6367, 0.9441], ["O", 0.2353, 0.2153, 0.0302], ["O", 0.5861, 0.852, 0.9914], ["Dy", 0.9711, 0.2605, 0.8151], ["O", 0.3747, 0.007, 0.5337], ["O", 0.0881, 0.5813, 0.6135], ["Ta", 0.5345, 0.7411, 0.3276], ["O", 0.8752, 0.7791, 0.1584], ["O", 0.5531, 0.9316, 0.7333], ["Ta", 0.4597, 0.2, 0.3594], ["O", 0.4827, 0.2671, 0.0475]]}, "structure_after_r2scan": {"lattice_angstrom": [[11.229, -0.301, -0.069], [-0.301, 11.304, 0.288], [-0.069, 0.288, 11.262]], "sites_fractional": [["Dy", 0.9296, 0.4637, 0.5382], ["O", 0.8449, 0.8746, 0.919], ["N", 0.363, 0.4939, 0.9574], ["Ta", 0.0016, 0.6628, 0.725], ["Dy", 0.7335, 0.2317, 0.5558], ["Dy", 0.6638, 0.6071, 0.6026], ["Ta", 0.2506, 0.9597, 0.5953], ["Dy", 0.3041, 0.6263, 0.5443], ["O", 0.8887, 0.9797, 0.7034], ["O", 0.0965, 0.0166, 0.0485], ["O", 0.6174, 0.8883, 0.3406], ["Dy", 0.5518, 0.0459, 0.0908], ["O", 0.808, 0.3297, 0.8932], ["O", 0.9039, 0.3014, 0.6381], ["O", 0.8903, 0.1029, 0.8896], ["Ta", 0.5615, 0.4393, 0.3978], ["Dy", 0.2996, 0.1313, 0.8798], ["O", 0.3828, 0.9937, 0.9987], ["Dy", 0.1189, 0.1933, 0.411], ["Ta", 0.8765, 0.9198, 0.5534], ["O", 0.6697, 0.4513, 0.2603], ["O", 0.3107, 0.6864, 0.7861], ["O", 0.6706, 0.1741, 0.7176], ["O", 0.4252, 0.0819, 0.2555], ["Ta", 0.2688, 0.6931, 0.212], ["Dy", 0.7141, 0.0093, 0.8151], ["O", 0.7695, 0.9719, 0.1335], ["O", 0.9066, 0.4972, 0.1508], ["Dy", 0.8227, 0.1815, 0.044], ["Dy", 0.6034, 0.295, 0.8605], ["Dy", 0.9866, 0.9254, 0.1997], ["O", 0.9337, 0.892, 0.3873], ["O", 0.0184, 0.5402, 0.8538], ["O", 0.1547, 0.306, 0.2281], ["Dy", 0.398, 0.3387, 0.6161], ["Dy", 0.5548, 0.9222, 0.5396], ["O", 0.6013, 0.0951, 0.4378], ["Dy", 0.0598, 0.4758, 0.2658], ["O", 0.4215, 0.2453, 0.7823], ["N", 0.1476, 0.8043, 0.235], ["Dy", 0.0212, 0.9729, 0.8553], ["O", 0.987, 0.7976, 0.6008], ["O", 0.0714, 0.7709, 0.8344], ["O", 0.1218, 0.1443, 0.8069], ["O", 0.2094, 0.611, 0.3688], ["Ta", 0.4148, 0.5519, 0.8083], ["Dy", 0.5516, 0.6017, 0.0498], ["O", 0.438, 0.5035, 0.4837], ["O", 0.3022, 0.7518, 0.0452], ["N", 0.5471, 0.296, 0.4952], ["O", 0.1184, 0.0384, 0.5477], ["O", 0.0069, 0.2794, 0.0218], ["Ta", 0.597, 0.3244, 0.1545], ["O", 0.3057, 0.484, 0.685], ["Dy", 0.8391, 0.4986, 0.9717], ["Dy", 0.7967, 0.6108, 0.2545], ["O", 0.7272, 0.4497, 0.5132], ["N", 0.6848, 0.1915, 0.1931], ["O", 0.1984, 0.548, 0.1338], ["O", 0.9469, 0.5955, 0.3785], ["N", 0.6414, 0.4301, 0.0203], ["O", 0.9409, 0.1251, 0.2061], ["O", 0.5476, 0.4768, 0.724], ["O", 0.3902, 0.8225, 0.2625], ["O", 0.6392, 0.6222, 0.4012], ["Dy", 0.2787, 0.9669, 0.1705], ["O", 0.3073, 0.2305, 0.4656], ["Dy", 0.4293, 0.8463, 0.8697], ["Dy", 0.7505, 0.0458, 0.3132], ["O", 0.2291, 0.8088, 0.5389], ["Dy", 0.068, 0.7447, 0.4243], ["N", 0.4631, 0.3338, 0.2802], ["Dy", 0.323, 0.3669, 0.1215], ["O", 0.6521, 0.1256, 0.9489], ["O", 0.8437, 0.6045, 0.6873], ["O", 0.4776, 0.7429, 0.496], ["Ta", 0.0944, 0.1797, 0.1241], ["O", 0.5268, 0.672, 0.8648], ["O", 0.7396, 0.6567, 0.0003], ["Ta", 0.7534, 0.8205, 0.0465], ["O", 0.8373, 0.0761, 0.4858], ["O", 0.2809, 0.9604, 0.7595], ["O", 0.1546, 0.072, 0.2674], ["O", 0.0275, 0.3572, 0.4216], ["O", 0.4379, 0.6102, 0.2335], ["O", 0.6392, 0.727, 0.1841], ["O", 0.7333, 0.8296, 0.5668], ["Dy", 0.1908, 0.6278, 0.9426], ["O", 0.2443, 0.2101, 0.0442], ["O", 0.601, 0.8802, 0.9845], ["Dy", 0.974, 0.2653, 0.8127], ["O", 0.3851, 0.0226, 0.5136], ["O", 0.0869, 0.5933, 0.6052], ["Ta", 0.5337, 0.7416, 0.3221], ["O", 0.8794, 0.769, 0.1581], ["O", 0.5485, 0.9205, 0.731], ["Ta", 0.4526, 0.1792, 0.39], ["O", 0.4785, 0.2465, 0.0526]]}, "run_times": ["r²SCAN and HSE06 on the channel's crystal in our DFT code (8 atoms): 46 s on 16 vCPUs (Intel Xeon).", "melt, quench and vibrations of the glass with PET-MAD, 6 runs (98 atoms): 802 to 1,254 s each on 4 vCPUs (Intel Xeon).", "r²SCAN relaxation of the glass in our DFT code, 6 runs (98 atoms): 187 to 1,142 s each on 16 vCPUs (AMD EPYC, Intel Xeon).", "levels of the glass in our DFT code, once with HSE06 and twice with dielectric-dependent PBE0, 6 runs (98 atoms): 209 to 432 s each on 16 vCPUs (AMD EPYC, Intel Xeon).", "melt and quench of the insulator on the channel with PET-MAD, 10 runs (227 atoms): 581 to 1,130 s each on 16 vCPUs (AMD EPYC, Intel Xeon).", "r²SCAN relaxation of the stack in our DFT code, 10 runs (227 atoms): 309 to 1,082 s each on 16 vCPUs (AMD EPYC, Intel Xeon)."]}